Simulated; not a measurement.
{"reaction": "SiH3(NSi2H6) + H2O → SiH3(OH) + disilazane", "what": "Exchange of NSi2H6 in trisilylamine (TSA) with H2O, in the gas", "ligands": {"NSi2H6": "disilylamido", "OH": "hydroxo"}, "about": "Each species is calculated as one uncharged molecule in vacuum, in its lowest form found, whatever its form in a real solid, liquid or vapour. Molecules are chosen to fill series, and some have never been made.", "series": ["Exchange of X in SiH3X with H2O, in the gas", "Exchange of NSi2H6 in SiH3(NSi2H6) with a co-reactant, in the gas"], "method": {"program": "The DFT code, in Gaussian basis sets, with all electrons and scalar relativity (X2C).", "structures": "Shapes, conformers and spins were searched with the learned potential OrbMol-v2. The lowest few of each spin were then relaxed in PBE0-D3(BJ), which also gave the harmonic vibrations. That used x2c-TZVPPall on C and H, and the energies' basis on other atoms.", "energies": "Single points on those structures, each with a search for lower electronic states, in x2c-TZVPPall (quadruple zeta from K on) with added diffuse functions, and with no counterpoise correction. Open shells are unrestricted, and so is a singlet where that lowers it. Each species has the spin that is lowest in ωB97M-V, which is the main method. ωB97M(2) is a double hybrid.", "CCSD(T)": "On restricted Hartree–Fock orbitals, in x2c-TZVPPall, plus MP2's change on going to x2c-QZVPPall with added diffuse functions. Hf to Hg instead have cc-pwCVTZ-PP and cc-pwCVQZ-PP, with core potentials. The valence is correlated, with any shells just under it, and the rest is frozen. It isn't extrapolated to a complete basis.", "thermal_terms": "An ideal gas at 1 bar, of rigid rotors with PBE0-D3(BJ)'s unscaled harmonic vibrations. The entropy of modes under about 100 cm⁻¹ is damped by Grimme's formula. Only one conformer counts, so entropies and free energies of floppy molecules are rough. All the methods share these terms, and the spin–orbit shift.", "charges_and_bond_orders": "Intrinsic charges and spin populations come from the DFT code's own form of intrinsic atomic orbitals, and bond orders are Wiberg–Mayer indices in similar orbitals.", "spin_orbit_coupling": "Only degenerate radicals' first-order lowering is counted, from their PBE0 orbitals, or for a free atom from the DFT code's built-in PBE atom."}, "check_against_measurements": "This reaction counts as unchecked, as the check had too few cases like it. On 30 measured exchange enthalpies (nearly all the mean, per ligand, of replacing all of a centre's halides, methyls or hydrides with HF or water), ωB97M-V is off by a mean of 5 kJ/mol (11%), and passes the marks that were set beforehand.", "check_of_the_search": "Of 139 random reactions that were searched again, with 2.5 times the effort and other random starts, 0 of 263 species and 2 of 32 saddles came out over 4 kJ/mol lower. The largest fall in a barrier was 41 kJ/mol (13%). The reaction enthalpies moved by a mean of 0.1 kJ/mol (0.04%). That leaves out 1 whose repeat hadn't ended.", "products_less_reactants": {"enthalpy_at_298_K_kJ_per_mol": {"ωB97M-V": -23.8, "PBE0-D3(BJ)": -19.7, "r²SCAN-D4": -25.4, "ωB97M(2)": -23.1, "CCSD(T)": -22.2}, "agreement": "The 5 values agree on its sign. They span 6 kJ/mol, or 24% of ωB97M-V's.", "its_parts_kJ_per_mol": {"ωB97M-V electronic energy": -23.6, "spin–orbit shift": 0.0, "PBE0-D3(BJ) zero-point energy": 2.5, "heating to 298 K": -2.7}, "PBE0-D3(BJ)_entropy_at_298_K_J_per_mol_K": 23, "ωB97M-V_Gibbs_energy_at_1_bar_kJ_per_mol": {"298 K": -31, "500 K": -35, "700 K": -40}, "D3(BJ)_dispersion's_part_of_PBE0's_value_kJ_per_mol": 8.0}, "barrier": {"path": "One step, in the reactant's spin, in which one molecule of the co-reactant binds to the centre, and passes a hydrogen to the leaving ligand's donor atom. No other mechanism was searched, and one may be faster. Any complex of the two reactants isn't calculated here. Where a Lewis acid meets a base such as NH3 or H2O, the barrier from their complex can be higher by 100 kJ/mol or more.", "search": "It's the lowest found in 16 tries with the learned potential OrbMol-v2, refined in PBE0-D3(BJ). Only the potential's own saddle, which lies close by, was followed downhill to both sides.", "check_against_measurements": "This kind of step is unchecked, as the check had no such case. A check on 9 measured activation energies (of β-hydride elimination from alkyls of B, Al and Ga, and of the decay of SiH4, Si2H6 and GeH4) missed its marks, as only 5 gave a saddle in PBE0. With ωB97M-V added for such saddles, 9 of the same cases give one, and ωB97M-V is off by a mean of 10 kJ/mol (6.3%), and most on Si2H6, whose saddle lies under its products. Its changes between like molecules are 83% off, and too few are clear for a verdict.", "from_the_separate_reactants_to_the_saddle_without_tunnelling": {"enthalpy_at_298_K_kJ_per_mol": {"ωB97M-V": 106.6, "PBE0-D3(BJ)": 97.1, "r²SCAN-D4": 93.6, "ωB97M(2)": 111.5, "CCSD(T)": 114.1}, "agreement": "The 5 values agree on its sign. They span 21 kJ/mol, or 19% of ωB97M-V's.", "its_parts_kJ_per_mol": {"ωB97M-V electronic energy": 113.1, "spin–orbit shift": 0.0, "PBE0-D3(BJ) zero-point energy": -0.1, "heating to 298 K": -6.4}, "PBE0-D3(BJ)_entropy_at_298_K_J_per_mol_K": -150, "ωB97M-V_Gibbs_energy_at_1_bar_kJ_per_mol": {"298 K": 151, "500 K": 181, "700 K": 211}, "D3(BJ)_dispersion's_part_of_PBE0's_value_kJ_per_mol": -9.4}, "saddle_in_PBE0-D3(BJ)": {"imaginary_wavenumber_cm⁻¹": 1094, "breaking": [{"bond": "O–H", "length_Å": 1.28, "order": 0.35}, {"bond": "Si–N", "length_Å": 1.924, "order": 0.57}], "forming": [{"bond": "N–H", "length_Å": 1.213, "order": 0.49}, {"bond": "Si–O", "length_Å": 1.957, "order": 0.36}], "moving_hydrogen's_intrinsic_charge_e": 0.35, "centre's_intrinsic_charge_e": 0.81, "atoms_Å": "Si 0.000 0.000 0.000; H 1.172 -0.907 -0.065; H -0.090 0.440 -1.453; H -1.377 -0.567 0.111; Si -0.622 3.006 0.025; N 0.512 1.768 0.558; Si 2.228 2.109 0.318; H -1.986 2.432 0.107; H -0.506 4.182 0.920; H -0.310 3.408 -1.367; H 2.612 1.780 -1.075; H 2.446 3.558 0.560; H 3.000 1.295 1.282; O 0.074 -0.010 1.955; H 0.285 1.204 1.607; H -0.755 -0.231 2.381"}}, "rates": {"method": "Transition-state theory for this one path, with no tunnelling or recrossing, for a free precursor molecule in 100 Pa of the co-reactant. It's capped where the step or its reverse would outrun the collisions of hard spheres 5 Å across. Where the two bind by over about 90 kJ/mol, most of the precursor can be held as their complex, and reacts more slowly than this. It's the forward rate alone, in the high-pressure limit, so a small molecule at a reactor's pressure can be far slower, and a surface far faster. The rates aren't checked against measurements, and an error of 10 kJ/mol changes one 8-fold at 300 °C. The methods share their entropies, whose error can be tenfold too, and isn't in the spread.", "200 °C": {"log10_of_the_rate_per_s": {"ωB97M-V": -9.6, "PBE0-D3(BJ)": -8.5, "r²SCAN-D4": -8.1, "ωB97M(2)": -10.1, "CCSD(T)": -10.4}, "spread_across_methods_in_powers_of_ten": 2.3, "in_ωB97M-V": {"set_by": "the saddle", "ΔH_kJ_per_mol": 107, "log10_of_the_prefactor_of_exp(−ΔH/RT)_per_s": 2.2}}, "300 °C": {"log10_of_the_rate_per_s": {"ωB97M-V": -7.4, "PBE0-D3(BJ)": -6.6, "r²SCAN-D4": -6.2, "ωB97M(2)": -7.9, "CCSD(T)": -8.1}, "spread_across_methods_in_powers_of_ten": 1.9, "in_ωB97M-V": {"set_by": "the saddle", "ΔH_kJ_per_mol": 107, "log10_of_the_prefactor_of_exp(−ΔH/RT)_per_s": 2.3}}, "400 °C": {"log10_of_the_rate_per_s": {"ωB97M-V": -5.9, "PBE0-D3(BJ)": -5.2, "r²SCAN-D4": -4.9, "ωB97M(2)": -6.3, "CCSD(T)": -6.5}, "spread_across_methods_in_powers_of_ten": 1.6, "in_ωB97M-V": {"set_by": "the saddle", "ΔH_kJ_per_mol": 108, "log10_of_the_prefactor_of_exp(−ΔH/RT)_per_s": 2.5}}}, "species": [{"species": "SiH3(NSi2H6)", "name": "trisilylamine (TSA)", "formula": "H9NSi3", "spin": "singlet", "starts_relaxed": {"by the learned potential": 16, "by DFT, until clearly higher": 1}, "in_PBE0-D3(BJ)": {"bonds_to_the_centre": [{"ligand": "H", "count": 3, "distances_Å": {"Si–H": 1.487}, "bond_order": 0.94, "relaxed_force_constant_N_per_m": 280, "ligand's_intrinsic_charge_e": -0.13}, {"ligand": "NSi2H6", "count": 1, "distances_Å": {"Si–N": 1.735}, "bond_order": 0.85, "relaxed_force_constant_N_per_m": 389, "ligand's_intrinsic_charge_e": -0.38}], "angles_degrees": {"H–Si–H": [108, 109], "H–Si–N": [107, 111]}, "centre's_charge_e": {"intrinsic": 0.79, "Bader": 2.83}, "dipole_moment_D": 0.0, "highest_filled_level_eV": -7.68, "orbital_gap_eV": 7.14, "zero_point_energy_kJ_per_mol": 214.9, "entropy_at_298_K_J_per_mol_K": 361, "strongest_harmonic_infrared_bands_[cm⁻¹,km/mol]": [[938, 1090], [964, 394], [1016, 285], [2213, 455], [2220, 453]], "atoms_Å": "Si 0.000 0.000 0.000; H 1.149 -0.921 0.203; H -0.486 -0.125 -1.398; H -1.106 -0.387 0.913; Si -0.524 2.951 0.202; N 0.563 1.606 0.334; Si 2.214 1.868 0.798; H -1.846 2.410 -0.209; H -0.668 3.662 1.499; H -0.057 3.929 -0.814; H 3.154 1.410 -0.258; H 2.386 3.330 1.008; H 2.544 1.150 2.056"}}, {"species": "H2O", "name": "water", "formula": "H2O", "smiles": "O", "spin": "singlet"}, {"species": "SiH3(OH)", "name": "hydroxysilane", "formula": "H4OSi", "spin": "singlet", "starts_relaxed": {"by the learned potential": 24, "by DFT, until clearly higher": 3}, "in_PBE0-D3(BJ)": {"bonds_to_the_centre": [{"ligand": "H", "count": 3, "distances_Å": {"Si–H": 1.479}, "bond_order": 0.94, "relaxed_force_constant_N_per_m": 291, "ligand's_intrinsic_charge_e": -0.13}, {"ligand": "OH", "count": 1, "distances_Å": {"Si–O": 1.649}, "bond_order": 0.8, "relaxed_force_constant_N_per_m": 463, "ligand's_intrinsic_charge_e": -0.46}], "angles_degrees": {"H–Si–H": [108, 110], "H–Si–O": [106, 112]}, "centre's_charge_e": {"intrinsic": 0.92, "Bader": 2.87}, "dipole_moment_D": 1.28, "highest_filled_level_eV": -8.76, "orbital_gap_eV": 8.26, "zero_point_energy_kJ_per_mol": 100.8, "entropy_at_298_K_J_per_mol_K": 258, "strongest_harmonic_infrared_bands_[cm⁻¹,km/mol]": [[196, 96], [846, 185], [986, 173], [2205, 253], [2254, 96]], "atoms_Å": "Si 0.000 0.000 0.000; H -0.034 -1.278 -0.745; H -1.348 0.300 0.552; H 0.952 -0.102 1.139; O 0.478 1.142 -1.089; H 0.560 2.045 -0.787"}}, {"species": "disilazane", "name": "disilazane", "formula": "H7NSi2", "smiles": "[SiH3]N[SiH3]", "spin": "singlet"}], "run_times": ["search over shapes, conformers and spins, with the learned potential OrbMol-v2, 4 runs (3 to 13 atoms): 11 to 17 s each on 4 vCPUs (AMD EPYC).", "PBE0-D3(BJ) relaxations and vibrations, in the DFT code, 4 runs (3 to 13 atoms): 7 to 36 s each on 4 vCPUs (AMD EPYC).", "single points in four functionals, with PBE0's charges and bond orders, in the DFT code, 4 runs (3 to 13 atoms): 13 to 44 s each on 4 vCPUs (AMD EPYC).", "CCSD(T) in a triple-zeta basis, and MP2 in a quadruple-zeta one, in the DFT code, 2 runs (13 to 16 atoms): 15 to 42 s each on 16 vCPUs (AMD EPYC).", "CCSD(T) in a triple-zeta basis, and MP2 in a quadruple-zeta one, in the DFT code, 2 runs (3 to 6 atoms): 3 to 5 s each on 4 vCPUs (AMD EPYC).", "CCSD(T) in a triple-zeta basis, and MP2 in a quadruple-zeta one, in the DFT code (10 atoms): 10 s on 8 vCPUs (AMD EPYC).", "search for the saddle point, with the learned potential OrbMol-v2 (16 atoms): 193 s on 4 vCPUs (AMD EPYC).", "PBE0-D3(BJ) saddle search and vibrations, in the DFT code (16 atoms): 37 s on 8 vCPUs (AMD EPYC).", "single points in four functionals, with PBE0's charges and bond orders, in the DFT code (16 atoms): 45 s on 8 vCPUs (AMD EPYC)."]}